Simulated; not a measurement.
{"formula": "Ba2ScAsO6", "space_group": "Fm-3m", "property": "electric field gradients and quadrupole couplings", "method": {"name": "r²SCAN", "program": "dft", "known_error": "In our tests on 74 crystals, 83 quadrupole couplings of various elements lay typically 10% from the measured ones, and within 25% four times in five, though small ones can be far off."}, "notes": ["The gradients are for atoms at rest. Vzz is the tensor's principal value of largest size. A coupling is the size of eQVzz/h, for the isotope's tabulated quadrupole moment Q (Stone, IAEA, INDC(NDS)-0833, 2021).", "The remaining notes are on the crystal's structure and ground state.", "The gap in r²SCAN is typically 20 to 30% too narrow, by our tests."], "structure": {"cell": {"a": 8.005}, "sites": [["Ba", "8c", 0.25, 0.25, 0.25], ["Sc", "4a", 0, 0, 0], ["As", "4b", 0.5, 0.5, 0.5], ["O", "24e", 0.2661, 0, 0]], "relaxed_in": "r²SCAN", "starting_structure": "a calculated one from the Open Quantum Materials Database"}, "values": {"sites": {"Ba": {"Vzz_1e21_V_per_m2": 0.0}, "Sc": {"Vzz_1e21_V_per_m2": 0.0}, "As": {"Vzz_1e21_V_per_m2": 0.0}, "O": {"Vzz_1e21_V_per_m2": 11.2, "asymmetry": 0.0, "Vzz_axis": "along ⟨100⟩ (towards a neighbouring As)", "isotope": "17O", "quadrupole_coupling_size_MHz": 6.91, "highest_NQR_line_MHz": 2.07}}}, "ground_state": {"method": "r²SCAN", "program": "dft", "energy_above_hull_meV_per_atom": 78, "magnetic_order": "none"}, "notes_on_the_results": {"notes": ["Among the atoms of O, Vzz lies along 3 different directions.", "By Löwdin's projections, O's p orbital along the axis of Vzz holds 1.49 electrons, and the two across it 1.75 each on average. These counts move charge from anions to cations, so they compare only between sites with like neighbours, and to about 0.03 electron. In our tests such counts followed large changes of a gradient, but not always those of about 10%."]}, "run_times": {"this_property": ["r²SCAN single point with electric field gradients (10 atoms, 7×7×7 k-mesh): 7 s on 4 vCPUs (AMD EPYC).", "r²SCAN single point (10 atoms, 7×7×7 k-mesh): 7 s on 4 vCPUs (AMD EPYC).", "Together these used 56 vCPU-seconds."]}}